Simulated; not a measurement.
{"formula": "Ag2GeF6", "space_group": "P2_1/c", "property": "electronic permittivity and Born charges", "method": {"name": "HSE06 perturbation theory, with the ions held, on the structure from r²SCAN", "program": "dft", "known_error": "In our tests of HSE06 on 19 crystals without moments, the electronic permittivity was typically 2% from the measured one, and at worst 35% too low."}, "notes": ["The indices and the reflectance, at normal incidence, hold well below the gap and above the vibrations, and the polarisability is by Clausius and Mossotti's relation. A single permittivity is a mean over directions, and the single index and the reflectance follow from the mean electronic permittivity. The principal indices are listed lowest first, and the birefringence is their spread.", "Tensors have x along a and y in the plane of a and b, and a Born tensor is that of the atom at its site's listed position, with a row for each direction of the field. An element's sites are numbered in the structure's order.", "The structure's stability wasn't tested in HSE06.", "The remaining notes are on the crystal's structure and ground state.", "The crystal lies 6 meV per atom above another structure of this formula, one from Alexandria in space group P2_1/c too but with its atoms arranged differently.", "r²SCAN puts Cu's and Ag's filled d levels too high, so such a compound's gap is typically 1 to 2 eV too narrow, and can close."], "values": {"electronic_permittivity": 2.29, "refractive_index": 1.51, "principal_refractive_indices": [1.508, 1.51, 1.519], "birefringence": 0.011, "reflectance_below_the_gap": 0.042, "electronic_polarisability_Å3_per_formula_unit": 9.18, "electronic_permittivity_tensor": [[2.31, 0, 0], [0, 2.27, 0], [0, 0, 2.28]], "born_charges_e": [{"site": "Ag", "mean": 1.37, "tensor": [[1.43, -0.07, 0.05], [-0.04, 1.38, 0.01], [-0.04, -0.05, 1.31]]}, {"site": "Ge", "mean": 3.56, "tensor": [[3.61, 0.02, -0.13], [-0.18, 3.5, 0.15], [0.24, -0.02, 3.55]]}, {"site": "F1", "mean": -1.04, "tensor": [[-1.04, -0.08, 0.23], [-0.08, -0.93, -0.12], [0.2, -0.12, -1.14]]}, {"site": "F2", "mean": -1.06, "tensor": [[-0.96, 0.09, -0.16], [0.1, -1.24, 0.21], [-0.18, 0.22, -0.97]]}, {"site": "F3", "mean": -1.06, "tensor": [[-1.24, -0.07, -0.06], [-0.06, -0.96, -0.13], [-0.09, -0.09, -0.98]]}]}, "structure": {"cell": {"a": 5.76, "b": 5.705, "c": 9.539, "beta": 125.2}, "sites": [["Ag", "4e", 0.2754, 0.0441, 0.761], ["Ge", "2a", 0, 0, 0], ["F", "4e", 0.1223, 0.0342, 0.2206], ["F", "4e", 0.2257, 0.7463, 0.0575], ["F", "4e", 0.2872, 0.1852, 0.0399]], "relaxed_in": "r²SCAN", "starting_structure": "a calculated one from the Alexandria database"}, "ground_state": {"method": "r²SCAN", "program": "dft", "energy_above_hull_meV_per_atom": 6, "magnetic_order": "none"}, "run_times": {"this_property": ["HSE06 single point (18 atoms, 3×3×3 k-mesh): 18 s on 16 vCPUs (AMD EPYC).", "HSE06 DFPT permittivity and Born charges with their ground state (18 atoms, 3×3×3 k-mesh, further k-points of its own for the field's response): 2.8 min on 16 vCPUs (AMD EPYC).", "Together these used 50 vCPU-minutes."]}}